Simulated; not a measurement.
{"formula": "La4CoCu3", "space_group": "P4/mmm", "property": "magnetocrystalline anisotropy and orbital moments", "method": {"name": "r²SCAN with spin–orbit coupling, in the projected form, by second variation, summed by tetrahedra", "program": "dft", "known_error": "On 20 ferromagnetic metals in our tests, given their measured structures and orders, it had the measured easy direction for 16 and the anisotropy constant within a factor of two for 10, but another order can reverse its sign. r²SCAN has no unique form for spins that can tilt. On 60 random magnets with small cells, in the DFT code but with smearing, older PAW data and coarser k-meshes, the spin–orbit part in its multicollinear form, which we trust less, differed from the projected form's by a median of 21%, and had the other sign for 6. In the projected form, second variation came within 10% of self-consistent runs for 56 of the 58 of those that had both."}, "notes": ["The anisotropy is for 0 K, and includes the dipolar energy. We haven't tested the orbital moments against measurements.", "An element's sites are numbered as they come in the structure.", "The remaining notes are on the crystal's structure and ground state.", "r²SCAN puts the magnetic metals Cr, Fe and Co too low in energy beside many of their compounds, so one that has been made can seem unstable, most of all where that element is among its competing phases.", "r²SCAN can give a metal moments that are too large, or that the real one lacks, and can choose the wrong order."], "caution": "Some of these results are doubtful; see the notes after them.", "structure": {"cell": {"a": 3.615, "c": 14.633}, "sites": [["La", "2g", 0, 0, 0.12], ["La", "2g", 0, 0, 0.3742], ["Co", "1c", 0.5, 0.5, 0], ["Cu", "1d", 0.5, 0.5, 0.5], ["Cu", "2h", 0.5, 0.5, 0.2486]], "relaxed_in": "r²SCAN", "starting_structure": "a guess, made by putting other elements into a known structure and scaling its cell"}, "values": {"anisotropy_constant_MJ_per_m3": 0.017, "anisotropy_energy_meV_per_magnetic_atom": 0.021, "easy_axis": "c", "direction_is_clear_of_the_k_point_error": false, "orbital_moments_μB": {"spins along c": {"La1": -0.009, "Co": 0.064}, "spins along a": {"La1": -0.009, "Co": 0.065}}}, "ground_state": {"method": "r²SCAN", "program": "dft", "energy_above_hull_meV_per_atom": 72, "magnetic_order": "antiferromagnetic"}, "notes_on_the_results": {"notes": ["In the calculated order, spins are parallel out to 14.46 Å, and opposed in all of the Co–Co pairs at 14.63 Å and in none at 14.91 Å. The real crystal's pattern can be another.", "Spin–orbit coupling is added to the collinear state by second variation. In r²SCAN the spin moments within atomic spheres are La1 ±0.17, Co ±1.56 μB.", "The easy axis comes out as c. Spins at right angles to it, along a, cost 0.0208 meV per magnetic atom more, so K = 0.0174 MJ/m³, to within about 0.0227 from the k-points and how they are summed. K is too near its error, so which direction is easier isn't settled.", "In meV per magnetic atom, the energy along a less that along c is made of +0.001 from spin–orbit coupling in second variation with smearing, +0.027 from removing the smearing and −0.007 from the dipolar fields between the atoms (without a sample's shape). Half the change in each element's spin–orbit energy is La +0.026, Co −0.033, Cu +0.003. That splits what two elements cause together equally between them, and would add up to the first part if second order were exact. The shares leave out what removing the smearing adds, so they are at best a rough guide to which element causes the anisotropy.", "Orbital moments are means over a site's atoms, projected on orthogonalised (Löwdin) atomic orbitals, in second variation, and positive where parallel to the atom's spin.", "The elements' parts nearly cancel, so second variation may be far off a self-consistent result.", "The dipolar part is summed over the spin density of the run without spin–orbit coupling. It leaves out each atom's field on itself, taking an atom to be all the points that lie nearest to it. With touching spheres as the atoms, it would be −0.0064 meV per magnetic atom, in place of −0.0068.", "In its projected form, r²SCAN sees the spin density only along the direction that is being tested, so a tilt of the spins away from that direction has no exchange field.", "By the DFT code's own check, second variation's spin–orbit part may be off even in sign, through terms of higher order in the coupling or too coarse a k-mesh.", "The finest k-mesh has 800 points. The directions' energies are summed on it by tetrahedra, which have no smearing but converge more slowly with the k-mesh. The density, the spin and orbital moments and the elements' shares have a Gaussian smearing of 0.1 eV. The PAW data and the cutoff, of 561 eV, are the defaults of the DFT code.", "The remaining notes are on the crystal's structure and ground state.", "Another structure of this formula, one from Alexandria in space group Pmm2, lies 16 meV per atom below the crystal."]}, "run_times": {"this_property": ["r²SCAN single point (16 atoms, 100 k-points, spin-polarised): 29 s on 8 vCPUs (Intel Xeon).", "NumPy and SciPy, dipolar sum over the spin density: 9 s on 8 vCPUs (Intel Xeon).", "r²SCAN single point with force-theorem magnetic anisotropy, continued from the converged state, 2 runs (16 atoms, 100 k-points, spin-polarised): 74 s and 3.7 min (800-point k-mesh for the non-self-consistent bands) on 8 vCPUs (Intel Xeon).", "Together these used 44 vCPU-minutes."]}}